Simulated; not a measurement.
{"formula": "LaTe3", "space_group": "Cmcm", "property": "Seebeck coefficient against doping and temperature", "of": {"carriers": "holes"}, "method": {"name": "Boltzmann equation at a constant relaxation time, on HSE06's bands with spin–orbit coupling, as our own script fitted them to its levels and r²SCAN's", "program": "The DFT code and BoltzTraP2 26.3.1", "known_error": "In our tests on five undoped semimetals at 300 K, it had the wrong sign in two, and missed the measured coefficients by 8 to 79 μV/K, while it gave another, Fe₂VAl, a false gap of about 1 eV. In later tests with the DFT code on ScAs and WSi₂, whose bands overlap by over 1 eV, it had the right signs, and missed their small coefficients by up to 7 μV/K. Our only test on a doped crystal whose bands overlap by over 0.1 eV in r²SCAN was Cu₃SbSe₄, which is really a semiconductor, and there it missed measured coefficients by up to 370 μV/K. Our checks add no k-points between the lines that a note describes, so a value can occasionally be off by several times what they show, above all where many bands cross near an edge, as in a supercell."}, "notes": ["Each mass is that of one parabolic band with as many holes and the same conductivity or Seebeck coefficient. Those are of the holes alone, and count the undoped crystal's own among them. The Seebeck mass is null where no such band was found.", "While one sign of carrier conducts, the coefficient depends on how the relaxation time changes with energy, and not on its length. The second set of values has scattering in proportion to the density of states, which in doped crystals missed measurements by more, nearly always falling short, and sometimes had the wrong sign. Among undoped semimetals it had the measured sign in CoSi, NbP, NbAs, TaAs and ScAs, but on r²SCAN's bands not in Fe₂VAl.", "Doping only moves the Fermi level in the static crystal's bands, which is crude at 10²¹ per cm³. Phonon drag and polarons are left out, and whether the crystal can be so doped or so heated isn't calculated."], "caution": "Some of these results are doubtful; see the notes after them.", "structure": {"cell": {"a": 4.432, "b": 26.629, "c": 4.384}, "sites": [["La", "4c", 0, 0.1693, 0.25], ["Te", "4c", 0, 0.2956, 0.25], ["Te", "4c", 0, 0.5709, 0.25], ["Te", "4c", 0, 0.9295, 0.25]], "relaxed_in": "r²SCAN+rVV10", "starting_structure": "a calculated one from the Materials Project"}, "values": {"net_doping_per_cm3": [1e+18, 1e+19, 1e+20, 1e+21], "seebeck_coefficient_microvolt_per_K": {"300 K": [0, 0, 0, 0], "600 K": [0, 0, 0, -1], "900 K": [-1, -1, -1, -1]}, "seebeck_coefficient_with_scattering_by_density_of_states_microvolt_per_K": {"300 K": [-23, -23, -22, -19], "600 K": [-28, -28, -30, -32], "900 K": [-31, -32, -33, -41]}, "seebeck_coefficient_by_axis_microvolt_per_K": {"a": {"300 K": [0, 0, 0, -1], "600 K": [-1, -1, -1, -1], "900 K": [-1, -1, -1, -2]}, "b": {"300 K": [null, null, null, null], "600 K": [null, null, null, null], "900 K": [null, null, null, null]}, "c": {"300 K": [0, 0, 0, 0], "600 K": [-1, -1, -1, -1], "900 K": [-1, -1, -1, -2]}}, "conductivity_over_relaxation_time_1e18_per_ohm_m_s": {"300 K": [730, 730, 730, 730], "600 K": [730, 730, 730, 730], "900 K": [730, 730, 730, 730]}, "conductivity_over_relaxation_time_by_axis_1e18_per_ohm_m_s": {"a": {"300 K": [1100, 1100, 1100, 1100], "600 K": [1100, 1100, 1100, 1100], "900 K": [1100, 1100, 1100, 1100]}, "b": {"300 K": [null, null, null, null], "600 K": [null, null, null, null], "900 K": [null, null, null, null]}, "c": {"300 K": [1100, 1100, 1100, 1100], "600 K": [1100, 1100, 1100, 1100], "900 K": [1100, 1100, 1100, 1100]}}, "undoped_seebeck_coefficient_microvolt_per_K": {"300 K": 0, "600 K": 0, "900 K": -1}, "undoped_seebeck_coefficient_with_scattering_by_density_of_states_microvolt_per_K": {"300 K": -23, "600 K": -28, "900 K": -31}, "undoped_seebeck_coefficient_by_axis_microvolt_per_K": {"a": {"300 K": 0, "600 K": -1, "900 K": -1}, "b": {"300 K": null, "600 K": null, "900 K": null}, "c": {"300 K": 0, "600 K": -1, "900 K": -1}}, "undoped_conductivity_over_relaxation_time_1e18_per_ohm_m_s": {"300 K": 730, "600 K": 730, "900 K": 730}, "undoped_conductivity_over_relaxation_time_by_axis_1e18_per_ohm_m_s": {"a": {"300 K": 1100, "600 K": 1100, "900 K": 1100}, "b": {"300 K": null, "600 K": null, "900 K": null}, "c": {"300 K": 1100, "600 K": 1100, "900 K": 1100}}, "undoped_carriers_of_each_sign_per_cm3": {"300 K": 4.2e+21, "600 K": 4.3e+21, "900 K": 4.3e+21}, "fermi_level_below_the_valence_band_top_eV": {"300 K": [3.31, 3.31, 3.33, 3.44], "600 K": [3.31, 3.31, 3.32, 3.43], "900 K": [3.29, 3.3, 3.31, 3.42]}, "conductivity_mass_in_electron_masses": {"300 K": [0.4, 0.41, 0.41, 0.42], "600 K": [0.41, 0.41, 0.41, 0.43], "900 K": [0.41, 0.41, 0.41, 0.43]}, "seebeck_mass_in_electron_masses": {"300 K": [null, null, null, null], "600 K": [0.33, 0.33, 0.35, 0.45], "900 K": [0.34, 0.34, 0.35, 0.44]}, "overlap_of_these_bands_eV": 4.54}, "ground_state": {"method": "r²SCAN+rVV10", "program": "dft", "energy_above_hull_meV_per_atom": 0, "magnetic_order": "none"}, "notes_on_the_results": {"notes": ["The bands are r²SCAN's, corrected by a fit to HSE06's own levels at 63 k-points. Near the edges the fit misses a point that is left out of it by about 22 meV, on average.", "The bands have an overlap of 4.54 eV, against an overlap of 3.40 eV in r²SCAN with spin–orbit coupling. A narrow gap or an overlap can change much with the method, and these results with it. HSE06 was made self-consistent on a thin k-mesh, which can widen a narrow gap by about 0.05 eV. HSE06 places f bands only roughly, so these results would be unreliable if the narrow f bands of La lay near a band edge, which this calculation doesn't tell.", "The sums count the calculated bands' states within 1.2 eV of the band edges, with BoltzTraP2's limit on the Fermi function's argument (fd._FD_XMAX) set to 60. For the second set, our script finds the mean squared velocity at each energy in bins of 0.005 meV, on up to eight randomly shifted k-meshes.", "BoltzTraP2 interpolated the bands from 1,923 k-points that symmetry leaves distinct, and misses further points in and around the overlap by about 10 meV. The crystal's lattice planes lie up to 13.3 Å apart, so each k-point near a band edge was put on a line of 16 across the zone, at right angles to those planes. As a check, the sums were repeated with lines of half as many, and with a Fourier series that is smoother from one line to the next, and on a coarser mesh of the interpolated bands, each time with other random shifts. That changes the given tables of Seebeck coefficients and conductivities by 2% or less, with a coefficient's size taken as at least 86 μV/K and at most 500. Any that it changes by over 5%, or doesn't give, is null, as is an axis's coefficient wherever its conductivity is. So is any mass or power factor that rests on one, or itself changes by over 10%, or whose best doping isn't settled. The values along an axis are null wherever it conducts under 2% as well as the best, since the fit's errors of a few meV can exceed the bands' own dispersion along it.", "If the real crystal has a gap, even HSE06 may leave it too narrow or closed, since the structure was relaxed without one, which can move the bonds that set it.", "The undoped crystal's own electrons and holes change the coefficient by 10 μV/K or more up to 10²⁰ per cm³ at 300 K, up to 10²¹ at 600 K and up to 10²¹ at 900 K, and the second set's often at heavier doping and lower temperature too. Those values, of which some even have their sign reversed, hang on the overlap, and on giving electrons and holes the same relaxation time.", "The undoped values hang on the overlap, and the coefficient above all on the assumption that electrons and holes have the same relaxation time.", "The values without an axis are for grains of all orientations side by side. It can conduct under 5% as well along b as it does at best, so the coefficient there is of little use, and a few carriers of the other sign can set it.", "No doping that was calculated gives the coefficient the carriers' own sign, so they have no power factor."]}, "run_times": {"this_property": ["r²SCAN single point, 2 runs (8 atoms): 8 s (48 k-points) and 23 s (336 k-points) on 4 vCPUs (AMD EPYC).", "r²SCAN single point with band energies (8 atoms, 243 k-points, bands at 182 k-points): 12 s on 16 vCPUs (AMD EPYC).", "r²SCAN+SOC single point with band energies, 23 runs (8 atoms, 196 k-points): from 21 s (bands at 9 k-points) to 6.0 min (bands at 109 k-points) on 16 vCPUs, summing to 38 min.", "Gaussian-process model of a hybrid's correction to the bands, 5 runs: 1 to 2 s each on 4 vCPUs (Intel Xeon), summing to 6 s.", "HSE06+SOC single point with band energies, 4 runs (8 atoms, 20 k-points, light settings): from 11 min (bands at 12 k-points) to 16 min (bands at 18 k-points) on 16 vCPUs (AMD EPYC), summing to 51 min.", "BoltzTraP2, band interpolation and Boltzmann transport, 4 runs (8 atoms, 22 bands): from 96 s (1,253 irreducible k-points) to 2.3 min (1,923 irreducible k-points) on 4 vCPUs, summing to 7.7 min.", "Together these used 24 vCPU-hours."]}}